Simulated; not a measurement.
{"formula": "BaMgZn", "space_group": "P2_1/c", "property": "orbital make-up of the electronic states", "method": {"name": "r²SCAN, with Löwdin's projections of the states", "program": "our DFT code", "known_error": "In our tests on 61 crystals, our DFT code and VASP agreed within 0.05 eV on a centre and 1 point on a share nine times in ten, but another choice of orbitals often changes a share by 10 to 60% of itself, and typically moves a centre by 0.1 eV, or by 0.3 for an early metal's d and 0.7 for a metal's p."}, "notes": ["Our DFT code projects the states on free atoms' orbitals, made orthogonal by Löwdin's method, and our own script averages over energy, so counts and shares are approximate.", "A shell's centre is the mean energy of the middle 80% of its filled states, over all its element's atoms, and its marks are the means around their 10% and 90% points. Its count includes its share of the bonds, so a formally empty shell has one too.", "In our tests against measurement (in arXiv:1505.05245 and arXiv:2007.11150), r²SCAN put the d states of Zn and Cd 1.6 to 3.2 eV too high.", "Energies are from the Fermi level, and states are counted down to −17 eV. A shell may have gaps between its marks, so its centre is a mean and needn't be a level. Weight in a distant band can pull a mark far out, and the centre too.", "Densities of states are of both spins, and are converged to about 5%, except beside narrow peaks and in dips. Those at the Fermi level are averaged over about 0.1 eV, so beside a steep edge they take in its tail.", "The empty d shell of Ba is projected on for the shares, and not for the counts.", "The d shell of Ba is wide enough to take in part of the neighbours' states, so its weight at the Fermi level can be too high.", "These states are calculated without spin–orbit coupling, which would split Ba 5p."], "caution": "Some of these results are doubtful; see the notes after them.", "values": {"filled_shells": {"Ba 5p": {"electrons_per_atom": 6.0, "centre_eV": -14.16, "lower_mark_eV": -14.4, "upper_mark_eV": -14.0}, "Zn 3d": {"electrons_per_atom": 10.0, "centre_eV": -7.26, "lower_mark_eV": -7.3, "upper_mark_eV": -7.2}}, "states_at_the_fermi_level_per_eV_per_atom": 0.63, "mean_states_per_eV_per_atom_in_ranges_from_the_fermi_level": {"−1.5 to 0 eV": 0.53, "−0.3 to 0 eV": 0.81, "0 to 0.3 eV": 0.71, "0 to 1.5 eV": 0.78}, "shares_at_the_fermi_level_percent": {"Ba 5d": 54, "the rest": 46}, "states_at_the_fermi_level_per_eV_per_atom_of_its_element": {"Ba 5d": 1.01, "Zn 3d": 0.004}}, "structure": {"cell": {"a": 7.282, "b": 6.395, "c": 8.701, "beta": 111.45}, "sites": [["Ba", "4e", 0.1677, 0.1254, 0.3619], ["Mg", "4e", 0.4206, 0.61, 0.3051], ["Zn", "4e", 0.2266, 0.6237, 0.5367]], "relaxed_in": "r²SCAN", "starting_structure": "a calculated one from the Alexandria database"}, "ground_state": {"method": "r²SCAN", "program": "our DFT code", "energy_above_hull_meV_per_atom": 43, "magnetic_order": "none"}, "notes_on_the_results": {"notes": ["Within 1.5 eV of the Fermi level the density of states, per eV and atom and averaged over about 0.1 eV, is highest (1.00) at +0.85 eV. Within 1.5 eV of the Fermi level it is lowest (0.28) at −1.35 eV.", "The rest of the states lies in shells that aren't named, such as most elements' outer s, or in no orbital, as between the atoms. At the Fermi level it is so large that the named shells are a poor description. Most metals' empty p shells aren't projected on, so their neighbours' counts and shares take in part of that weight.", "The remaining notes are on the crystal's structure and ground state.", "Another structure of this formula, one from Alexandria in space group C2/m, lies 12 meV per atom below the crystal."]}, "run_times": {"this_property": ["Our DFT code, r²SCAN single point with density of states, 2 runs (12 atoms, 180 k-points, 880-point k-mesh for the density of states): 50 to 88 s each on 16 vCPUs.", "Of these, the runs added for the analysis of the shells (methods run: r²SCAN) used 23 vCPU-minutes.", "Of these, the runs added for the analysis of the Fermi level (methods run: r²SCAN) used 13 vCPU-minutes.", "A calculation may also rest on runs that weren't added for it."]}}